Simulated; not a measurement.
{"formula": "Gd5CoSb2", "space_group": "Pnma", "property": "magnetic ground state among collinear orders", "method": {"name": "r²SCAN+rVV10", "program": "dft", "known_error": "On metals of V to Ni other than oxides and halides in our tests, it told rightly whether a magnet has a net moment or is an antiferromagnet in 82 of 96, made strong magnets' net moments 14% too large on average, and gave moments to 13 of 22 that have no magnetic order. Its competing phases and elements may have used any of our builds. Put on one zero, their energies agreed within 0.13 meV per atom in nine of ten, but about one magnetic run in fifty ended in another state."}, "notes": ["The moments are spins alone, and a site's is that within a sphere whose radius is about 0.4 of its atom's shortest bond.", "A label such as Gd1 counts that element's sites, in the structure's order.", "The values with spin–orbit coupling rest on a further run, with no atom moved and the spins started along c. All the others leave it out.", "Moments that are too large can reverse the polarisation's sign, as they do in iron.", "In our tests, without rVV10, r²SCAN made most magnetic metals' net moments too large, a few by over half. A weak moment can be several times too large, and even a large one may not be real."], "caution": "Some of these results are doubtful; see the notes after them.", "values": {"magnetic_order": "ferrimagnetic", "kind_of_order_is_decided_in_this_method": true, "net_moment_μB_per_formula_unit": 38.77, "magnetisation_T": 2.1, "site_moments_μB": {"Gd1": 7.35, "Gd2": 7.23, "Gd3": 7.23, "Gd4": 7.34, "Co": -1.31, "Sb": -0.09}, "spin_polarisation_at_fermi_level_percent": -16, "with_spin_orbit": {"sizes_of_spin_moments_μB": {"Gd": {"from": 7.2, "to": 7.32}, "Co": 1.31}, "net_spin_moment_μB_per_formula_unit": 38.63}, "without_it_on_the_same_k_points": {"sizes_of_spin_moments_μB": {"Gd": {"from": 7.23, "to": 7.35}, "Co": 1.31}, "net_spin_moment_μB_per_formula_unit": 38.77}, "list_of_orders": [{"order": "the ground state's order (spins opposed in none of the Co–Co pairs at 4.70 Å, none at 6.60 Å, none of the Gd1–Gd3 pairs at 3.43 Å and all of the Co–Gd2 pairs at 2.68 Å)", "energy_meV_per_magnetic_atom": 0}, {"order": "spins opposed in none of the Co–Co pairs at 4.70 Å, all at 6.60 Å, none of the Gd1–Gd3 pairs at 3.43 Å and all of the Co–Gd2 pairs at 2.68 Å", "energy_meV_per_magnetic_atom": 19.3}, {"order": "spins opposed in none of the Co–Co pairs at 4.70 Å, none at 6.60 Å, 1/4 of the Gd1–Gd3 pairs at 3.43 Å and 3/4 of the Co–Gd2 pairs at 2.68 Å", "energy_meV_per_magnetic_atom": 24}, {"order": "spins opposed in all of the Co–Co pairs at 4.70 Å, none at 6.60 Å, none of the Gd1–Gd3 pairs at 3.43 Å and all of the Co–Gd2 pairs at 2.68 Å", "energy_meV_per_magnetic_atom": 40}]}, "structure": {"cell": {"a": 12.084, "b": 9.003, "c": 7.922}, "sites": [["Gd", "4c", 0.0022, 0.25, 0.0529], ["Gd", "4c", 0.1933, 0.25, 0.6198], ["Gd", "4c", 0.2947, 0.25, 0.1524], ["Gd", "8d", 0.067, 0.5416, 0.3145], ["Co", "4c", 0.015, 0.25, 0.4183], ["Sb", "8d", 0.1731, 0.0083, 0.9253]], "relaxed_in": "r²SCAN+rVV10", "starting_structure": "a calculated one from the Open Quantum Materials Database"}, "ground_state": {"method": "r²SCAN+rVV10", "program": "dft", "energy_above_hull_meV_per_atom": 0}, "notes_on_the_results": {"notes": ["By their coarse meshes of k-points, the list's energies can be several meV off.", "The polarisation is averaged over about 0.1 eV, and is negative since it favours the minority spin.", "Spins are opposed in all of the Co–Gd2 pairs at 2.68 Å and in all of the Co–Gd3 pairs at 2.72 Å.", "This is the lowest state found from 90 collinear starts. The list's distances and energies, per Gd or Co atom, are from rougher runs with fewer k-points, on the structure relaxed from parallel spins. Some spins of a parallel start turned over by themselves, so there is no relaxed parallel state to compare with. The list leaves out further states, from +25 up."]}}